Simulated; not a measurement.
{"formula": "La2RhAl4Ge2", "space_group": "I4/mmm", "property": "surface energy and work function", "of": {"face": "(1 0 1)", "termination": "Al, with Ge at 0.37 Å beneath it as cut"}, "method": {"name": "r²SCAN on a slab", "program": "dft", "known_error": "In our r²SCAN tests on four faces of Fe and Ni, work functions were 0.25 to 1.0 eV too low, and Fe's mean surface energy matched measurement; other magnets' are untested."}, "notes": ["The slab was started in the crystal's magnetic order, and no other was tried at the face.", "The surface stress is rough: in our test on one face of a metal, it went from 0.8 to 1.9 N/m with the mesh and the thickness.", "The slab is bare and stoichiometric. A learned potential (PET-OMat) chose its cut and starting positions, from which r²SCAN relaxed it. A reconstruction may have been missed, and no other thickness was tried."], "caution": "The crystal's structure or ground state is in some doubt; see the notes after the results.", "values": {"surface_energy_J_per_m2": 1.27, "work_function_eV": 3.62, "tensile_surface_stress_averaged_over_directions_N_per_m": 1.3, "outer_atoms_move_out_from_slab_middle_A": {"Al": -0.21}}, "structure": {"cell": {"a": 4.293, "c": 20.346}, "sites": [["La", "4e", 0, 0, 0.1838], ["Rh", "2a", 0, 0, 0], ["Al", "8g", 0, 0.5, 0.065], ["Ge", "4e", 0, 0, 0.3466]], "relaxed_in": "r²SCAN", "starting_structure": "a guess, made by putting other elements into another crystal's structure, and relaxing or resizing it with learned potentials", "slab": {"atoms": 27, "thickness_A": 12.6, "surface_cell": {"a": 4.29, "b": 10.62, "gamma": 101.7}}}, "ground_state": {"method": "r²SCAN", "program": "dft", "energy_above_hull_meV_per_atom": 3, "magnetic_order": "ferromagnetic", "kind_of_order_is_decided_in_this_method": false}, "notes_on_the_results": {"notes": ["The cut breaks 9.0 La–Ge (3.10 Å), 4.5 Al–Ge (2.80 Å), 4.5 La–Al (3.23 Å), 4.5 Rh–Al (2.52 Å) and 2.2 Al–Al (2.64 Å) bonds per nm², besides 9.0 Al–Al (3.04 Å) contacts, for the two new faces together.", "The remaining notes are on the crystal's structure and ground state.", "The magnetic order is undecided, since a rougher run with opposed spins, which are slight within the atomic spheres, ended near or below parallel spins and wasn't followed up. DFT often gives a metal weak moments that the real one lacks, so this one's may not be real."]}, "run_times": {"this_property": ["The learned potential PET-OMat, first guess at the structure, which DFT may not use (9 atoms): 8 s on 4 vCPUs (AMD EPYC).", "The learned potential PET-OMat, screening and relaxations of candidate slabs, 3 runs (at most 96 atoms): from 42 s (1 face) to 2.8 min (13 faces) on 16 vCPUs (AMD EPYC), summing to 4.5 min.", "r²SCAN relaxation in a fixed cell, 3 runs (spin-polarised, cell with vacuum): from 48 s (18 atoms, 81 k-points, 7 steps) to 5.3 min (27 atoms, 36 k-points, 6 steps) on 16 vCPUs (Intel Xeon), summing to 9.8 min.", "r²SCAN single point, 6 runs (spin-polarised): from 53 s (18 atoms, 169 k-points, cell with vacuum) to 4.7 min (27 atoms, 78 k-points, cell with vacuum) on 16 vCPUs, summing to 12 min.", "Together these used 7.1 vCPU-hours.", "These runs were for 3 cuts of its faces together."]}}